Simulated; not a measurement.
{"series": "HF* + O* → OH* + F*, on the clean faces of conductors", "what_changes": "the face", "about": "These values are gathered from the members' own records, and the series may have further members that aren't given here. A pair of members is compared in the methods that have both. The methods disagree on it if two put it in opposite orders, each by more than any stated margin, and it's otherwise too close to tell if one is within that margin. Signs are counted likewise. A percentage is null where the mean size is within the margin. Agreement between methods doesn't show that they're right.", "quantities": [{"quantity": "the reaction's energy, in eV", "methods_and_checks": ["Plane-wave PAW DFT. rev-vdW-DF2 made the structures and vibrations, from starts that learned potentials proposed, and r²SCAN+rVV10, optB88-vdW and RPBE are single points on those structures. optB88-vdW is close kin to rev-vdW-DF2, so their agreement shows little, and RPBE has no dispersion, so it binds large fragments too weakly. A star marks what is adsorbed. Each fragment is alone in its cell on a clean face, where a film that grows is crowded and rough. Energies are electronic, with no zero-point energy unless they say so. Against 9 binding energies of H, O and small molecules on Ru, Rh and Ir, derived from measurements, the mean absolute error was 0.33 eV (29% of the mean size) in rev-vdW-DF2, 0.49 (43%) in r²SCAN+rVV10, 0.33 (29%) in optB88-vdW and 0.29 (25%) in RPBE. In rev-vdW-DF2, all of them were too strong. RPBE's error is mostly that of NH₃ and two alkanes, which it binds too weakly or not at all. In rev-vdW-DF2, 7 differences between them of over 0.2 eV (0.61 on average) were 25% off, and 100% had the right sign. So rev-vdW-DF2 missed our pass mark (0.2 eV and 25%, with differences under 50% off and 85% right in sign). Trends between faces are barely tested. No measured case had a halogen, a precursor or a large ligand, or was on Mo or a compound."], "members": [{"member": "Co(0001)", "rev-vdW-DF2": -0.58, "r²SCAN+rVV10": -1.21, "optB88-vdW": -0.62, "RPBE": -0.29}, {"member": "Cu(111)", "rev-vdW-DF2": -0.8, "r²SCAN+rVV10": -1.12, "optB88-vdW": -0.83, "RPBE": -0.46}, {"member": "Ir(100)", "rev-vdW-DF2": -0.49, "r²SCAN+rVV10": -0.72, "optB88-vdW": -0.51, "RPBE": -0.22}, {"member": "Ir(111)", "rev-vdW-DF2": 0.18, "r²SCAN+rVV10": 0.05, "optB88-vdW": 0.15, "RPBE": 0.35}, {"member": "Ir(211)", "rev-vdW-DF2": -0.56, "r²SCAN+rVV10": -0.73, "optB88-vdW": -0.58}, {"member": "Mo(110)", "rev-vdW-DF2": -0.56, "r²SCAN+rVV10": -0.71, "optB88-vdW": -0.62, "RPBE": -0.35}, {"member": "Mo(111)", "rev-vdW-DF2": -0.89, "r²SCAN+rVV10": -0.95, "optB88-vdW": -1.0, "RPBE": -1.15}, {"member": "Mo(321)", "rev-vdW-DF2": -1.35, "r²SCAN+rVV10": -1.51, "optB88-vdW": -1.42, "RPBE": -1.43}, {"member": "Pt(111)", "rev-vdW-DF2": 0.52, "optB88-vdW": 0.49, "RPBE": 0.63}, {"member": "Rh(100)", "rev-vdW-DF2": -0.48, "r²SCAN+rVV10": -0.64, "optB88-vdW": -0.54, "RPBE": -0.36}, {"member": "Rh(111)", "rev-vdW-DF2": 0.08, "r²SCAN+rVV10": -0.18, "optB88-vdW": 0.05, "RPBE": 0.43}, {"member": "Rh(211)", "rev-vdW-DF2": -0.75, "r²SCAN+rVV10": -0.94, "optB88-vdW": -0.79, "RPBE": -0.66}, {"member": "Ru(0001)", "rev-vdW-DF2": -0.06, "r²SCAN+rVV10": -0.14, "optB88-vdW": -0.09, "RPBE": 0.1}, {"member": "W(110)", "rev-vdW-DF2": -0.33, "r²SCAN+rVV10": -0.4, "optB88-vdW": -0.37, "RPBE": -0.15}, {"member": "tetragonal WSi₂(112)", "note": "O* moves distant atoms of the slab by up to 0.49 Å, so its energy may include a change of the face itself.", "rev-vdW-DF2": -1.95, "r²SCAN+rVV10": -2.1, "optB88-vdW": -1.95, "RPBE": -2.09}, {"member": "η₂-CuAl(001)", "rev-vdW-DF2": -1.65, "r²SCAN+rVV10": -1.76, "optB88-vdW": -1.69, "RPBE": -1.69}, {"member": "θ-CuAl₂(001)", "rev-vdW-DF2": -0.93, "r²SCAN+rVV10": -1.06, "optB88-vdW": -0.96, "RPBE": -0.93}, {"member": "θ-CuAl₂(101)", "rev-vdW-DF2": -0.82, "r²SCAN+rVV10": -1.08, "optB88-vdW": -0.78, "RPBE": -1.11}]}, {"quantity": "the barrier, as the rise from the reactants to the highest of them, the top and the products, in eV", "methods_and_checks": ["Plane-wave PAW DFT. rev-vdW-DF2 made the structures and vibrations, from starts that learned potentials proposed, and r²SCAN+rVV10, optB88-vdW and RPBE are single points on those structures. optB88-vdW is close kin to rev-vdW-DF2, so their agreement shows little, and RPBE has no dispersion, so it binds large fragments too weakly. A star marks what is adsorbed. Each fragment is alone in its cell on a clean face, where a film that grows is crowded and rough. Energies are electronic, with no zero-point energy unless they say so. Against 15 barriers of small molecules on Ru, Rh, Ir and NiAl, derived from measurements (three are those of functionals that match molecular beams, one of them RPBE), the mean absolute error was 0.41 eV (46% of the mean size) in rev-vdW-DF2, 0.50 (55%) in r²SCAN+rVV10, 0.35 (39%) in optB88-vdW and 0.16 (18%) in RPBE. On average rev-vdW-DF2 put the 7 from the gas 0.56 eV (77%) too low, the 5 splittings on the surface 0.29 eV (31%) too low and the 3 recombinations 0.28 eV (22%) too high. In rev-vdW-DF2, 29 differences between them of over 0.2 eV (0.87 on average) were 58% off, and 86% had the right sign. So rev-vdW-DF2 missed our pass mark (0.2 eV and 25%, with differences under 50% off and 85% right in sign). RPBE met it. Trends between faces are barely tested. No measured case had a halogen, a precursor or a large ligand, or was on Mo or a silicide."], "members": [{"member": "Co(0001)", "note": "The minimum just before the top, with the reactants side by side, lies 0.26 eV below them apart, so the barrier from there is that much higher.", "rev-vdW-DF2": 0.0, "r²SCAN+rVV10": 0.0, "optB88-vdW": 0.0, "RPBE": 0.11}, {"member": "Cu(111)", "note": "The minimum just before the top, with the reactants side by side, lies 0.44 eV below them apart, so the barrier from there is that much higher.", "rev-vdW-DF2": 0.0, "r²SCAN+rVV10": 0.0, "optB88-vdW": 0.0, "RPBE": 0.01}, {"member": "Ir(100)", "note": "In DFT a rough band between a minimum of the reactants and one of the products showed no saddle above both, so the top is the highest minimum on it. The minimum just after the top lies 0.27 eV below the products apart, so the way back from there is that much higher.", "rev-vdW-DF2": 0.0, "r²SCAN+rVV10": 0.0, "optB88-vdW": 0.0, "RPBE": 0.0}, {"member": "Ir(111)", "note": "The minimum just after the top lies 0.41 eV below the products apart, so the way back from there is that much higher.", "rev-vdW-DF2": 0.18, "r²SCAN+rVV10": 0.05, "optB88-vdW": 0.15, "RPBE": 0.36}, {"member": "Ir(211)", "rev-vdW-DF2": 0.04, "r²SCAN+rVV10": 0.01, "optB88-vdW": 0.04, "RPBE": 0.2}, {"member": "Mo(110)", "rev-vdW-DF2": 0.0, "r²SCAN+rVV10": 0.0, "optB88-vdW": 0.0, "RPBE": 0.08}, {"member": "Mo(111)", "note": "The minimum just after the top lies 0.27 eV below the products apart, so the way back from there is that much higher.", "rev-vdW-DF2": 0.22, "r²SCAN+rVV10": 0.22, "optB88-vdW": 0.2, "RPBE": 0.2}, {"member": "Mo(321)", "rev-vdW-DF2": 0.03, "r²SCAN+rVV10": 0.01, "optB88-vdW": 0.0, "RPBE": 0.15}, {"member": "Pt(111)", "note": "The minimum just after the top lies 0.40 eV below the products apart, so the way back from there is that much higher.", "rev-vdW-DF2": 0.52, "optB88-vdW": 0.49, "RPBE": 0.63}, {"member": "Rh(100)", "note": "The saddle's mode hardly changes the reacting F–H or H–O distance, so it's mainly another motion, such as a turn, a slide or an approach to the slab. The minimum just after the top lies 0.25 eV below the products apart, so the way back from there is that much higher. The minimum just before the top, with the reactants side by side, lies 0.13 eV below them apart, so the barrier from there is that much higher.", "rev-vdW-DF2": 0.0, "r²SCAN+rVV10": 0.0, "optB88-vdW": 0.0, "RPBE": 0.01}, {"member": "Rh(111)", "note": "The minimum just before the top, with the reactants side by side, lies 0.15 eV below them apart, so the barrier from there is that much higher.", "rev-vdW-DF2": 0.08, "r²SCAN+rVV10": 0.0, "optB88-vdW": 0.05, "RPBE": 0.43}, {"member": "Rh(211)", "note": "The minimum just before the top, with the reactants side by side, lies 0.10 eV below them apart, so the barrier from there is that much higher.", "rev-vdW-DF2": 0.0, "r²SCAN+rVV10": 0.0, "optB88-vdW": 0.0, "RPBE": 0.03}, {"member": "Ru(0001)", "rev-vdW-DF2": 0.14, "r²SCAN+rVV10": 0.14, "optB88-vdW": 0.13, "RPBE": 0.24}, {"member": "W(110)", "rev-vdW-DF2": 0.01, "r²SCAN+rVV10": 0.0, "optB88-vdW": 0.0, "RPBE": 0.12}, {"member": "tetragonal WSi₂(112)", "note": "The saddle's mode hardly changes the reacting F–H or H–O distance, so it's mainly another motion, such as a turn, a slide or an approach to the slab. O* moves distant atoms of the slab by up to 0.49 Å, so its energy may include a change of the face itself. The minimum just before the top, with the reactants side by side, lies 0.25 eV below them apart, so the barrier from there is that much higher.", "rev-vdW-DF2": 0.0, "r²SCAN+rVV10": 0.0, "optB88-vdW": 0.0, "RPBE": 0.0}, {"member": "η₂-CuAl(001)", "rev-vdW-DF2": 0.08, "r²SCAN+rVV10": 0.05, "optB88-vdW": 0.06, "RPBE": 0.09}, {"member": "θ-CuAl₂(001)", "note": "The minimum just before the top, with the reactants side by side, lies 0.19 eV below them apart, so the barrier from there is that much higher.", "r²SCAN+rVV10": 0.62, "optB88-vdW": 0.44, "RPBE": 0.44}, {"member": "θ-CuAl₂(101)", "rev-vdW-DF2": 0.02, "r²SCAN+rVV10": 0.0, "optB88-vdW": 0.04, "RPBE": 0.11}]}]}